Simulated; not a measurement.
{"formula": "SrAg2ZnF8", "space_group": "P-1", "property": "electronic permittivity and Born charges", "method": {"name": "HSE06 perturbation theory, with the ions held, on the structure from r²SCAN, in its magnetic order", "program": "dft", "known_error": "In our tests of HSE06 on 15 magnetic insulators, beside four in which it gave no value or didn't finish, the electronic permittivity was typically 6% from the measured one, and no crystal's mean error was much over 10%, except in two compounds of Eu, whose values were 20 and 51% too high, but no tested crystal had a moment on a 4d or 5d metal."}, "notes": ["The indices and the reflectance, at normal incidence, hold well below the gap and above the vibrations, and the polarisability is by Clausius and Mossotti's relation. A single permittivity is a mean over directions, and the single index and the reflectance follow from the mean electronic permittivity. The principal indices are listed lowest first, and the birefringence is their spread.", "Tensors have x along a and y in the plane of a and b, and a Born tensor is that of the atom at its site's listed position, with a row for each direction of the field. An element's sites are numbered in the structure's order.", "The structure's stability wasn't tested in HSE06.", "The remaining notes are on the crystal's structure and ground state.", "r²SCAN can choose the wrong magnetic order, or give one to a crystal that really has none."], "caution": "Some of these results are doubtful; see the notes after them.", "values": {"electronic_permittivity": 2.71, "refractive_index": 1.65, "principal_refractive_indices": [1.503, 1.688, 1.741], "birefringence": 0.238, "reflectance_below_the_gap": 0.06, "electronic_polarisability_Å3_per_formula_unit": 14.7, "electronic_permittivity_tensor": [[2.63, -0.23, -0.18], [-0.23, 2.78, -0.27], [-0.18, -0.27, 2.72]], "born_charges_e": [{"site": "Ag", "mean": 2.2, "tensor": [[2.03, -0.35, -0.27], [-0.49, 2.25, -0.47], [-0.18, -0.35, 2.31]]}, {"site": "Sr", "mean": 2.59, "tensor": [[2.57, -0.07, -0.08], [0.08, 2.54, -0.07], [-0.13, -0.23, 2.66]]}, {"site": "Zn", "mean": 2.53, "tensor": [[2.39, -0.15, 0.06], [0.26, 2.87, 0.02], [-0.25, -0.22, 2.33]]}, {"site": "F1", "mean": -1.19, "tensor": [[-1.11, 0.55, 0.05], [0.46, -1.37, -0.13], [0.06, -0.14, -1.09]]}, {"site": "F2", "mean": -1.22, "tensor": [[-1.31, 0.58, -0.05], [0.46, -1.27, 0.02], [-0.05, 0.02, -1.09]]}, {"site": "F3", "mean": -1.13, "tensor": [[-1.05, -0.44, 0.11], [-0.39, -1.19, 0.27], [0.18, 0.29, -1.16]]}, {"site": "F4", "mean": -1.21, "tensor": [[-1.04, -0.23, 0.17], [-0.21, -1.12, 0.33], [0.2, 0.4, -1.46]]}]}, "structure": {"cell": {"a": 4.373, "b": 5.242, "c": 7.431, "alpha": 84.18, "beta": 90.22, "gamma": 87.61}, "sites": [["Ag", "2i", 0.4755, 0.4891, 0.2697], ["Sr", "1a", 0, 0, 0], ["Zn", "1b", 0, 0, 0.5], ["F", "2i", 0.1198, 0.7671, 0.3007], ["F", "2i", 0.1343, 0.766, 0.7356], ["F", "2i", 0.3532, 0.2307, 0.4852], ["F", "2i", 0.4443, 0.2599, 0.9619]], "relaxed_in": "r²SCAN", "starting_structure": "a calculated one from the Alexandria database"}, "ground_state": {"method": "r²SCAN", "program": "dft", "energy_above_hull_meV_per_atom": 60, "magnetic_order": "antiferromagnetic"}, "notes_on_the_results": {"notes": ["Where the gap without exact exchange is narrow or closed, as it is here, HSE06's electronic permittivity can be far off.", "The remaining notes are on the crystal's structure and ground state.", "Without a U, the gap in r²SCAN of a compound with moments on an open d shell can be several times too narrow."]}, "run_times": {"this_property": ["HSE06 single point (24 atoms, 24 k-points, spin-polarised): 92 s on 16 vCPUs (Intel Xeon).", "HSE06 DFPT permittivity and Born charges with their ground state (24 atoms, 24 k-points, further k-points of its own for the field's response, spin-polarised): 12 min on 32 vCPUs (Intel Xeon).", "Together these used 6.6 vCPU-hours."]}}